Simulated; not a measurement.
{"fragment": "Al(CH3CH(CH2)CH3)(MeCp)", "formula": "AlC10H16", "abbreviations": {"CH3CH(CH2)CH3": "isobutyl, C4H9", "MeCp": "methylcyclopentadienyl, C6H7"}, "face": "Al₃Sc(111)", "about": "Part of a network of reactions for the thermal atomic layer deposition of Al3Sc on itself. The slab was cut from the crystal at rev-vdW-DF2's lattice (a = 4.094 Å), and is 7.3 Å thick, with its lowest 50% of atoms held and Al and Sc outermost. In rev-vdW-DF2 it had the lowest surface energy of 9 endings of 5 low-index faces that aren't polar, each in its smallest cell, at chemical potentials midway between those of the film's equilibria with its two neighbouring solids. In rev-vdW-DF2's tests of this slab with Cl, CO and an adatom, a finer k-mesh than the energies' moved an energy of adsorption by up to 0.03 eV (2.3%), a wider cell (where the site was the same) by 0.04 eV (2.8%), and more held layers by 0.11 eV (7.6%), where the percentages are of those energies' mean size.", "method": "Plane-wave PAW DFT. rev-vdW-DF2 made the structures and vibrations, from starts that learned potentials proposed, and r²SCAN+rVV10, optB88-vdW and RPBE are single points on those structures. optB88-vdW is close kin to rev-vdW-DF2, so their agreement shows little, and RPBE has no dispersion, so it binds large fragments too weakly. A star marks what is adsorbed. Each fragment is alone in its cell on a clean face, where a film that grows is crowded and rough. Energies are electronic, with no zero-point energy unless they say so. The slab is Al84Sc28, with its lowest 56 atoms held, in a cell of 2.03 nm² by 25 Å, with a dipole correction. Its k-mesh is 2×2 shifted for structures and 2×2 shifted for energies, which are extrapolated from a Gaussian smearing of 0.2 eV. Each energy had a search for lower electronic states. rev-vdW-DF2's also tested for a magnet, and the other methods have spin only where it found one. Free molecules and solids were relaxed in rev-vdW-DF2 too, in cells and meshes of their own, and each method has one cutoff for them and the slab. Atoms count as bonded within 1.22 times the sum of their covalent radii plus 0.1 Å, and hollows of different stacking aren't told apart. Wavenumbers are with the slab held still, so by the reduced mass the stretch of a bond to one of its atoms is too low, by up to about half where that atom is much the lighter.", "search": "The learned potential PET-MAD relaxed 112 starts, which were made by docking it at random sites. It then tried 96 changes to the lowest. Another learned potential relaxed 144 more starts. DFT relaxed 4 of the proposed structures.", "known_errors": ["Against 9 binding energies of H, O and small molecules on Ru, Rh and Ir, derived from measurements, the mean absolute error was 0.33 eV (29% of the mean size) in rev-vdW-DF2, 0.49 (43%) in r²SCAN+rVV10, 0.33 (29%) in optB88-vdW and 0.29 (25%) in RPBE. In rev-vdW-DF2, all of them were too strong. RPBE's error is mostly that of NH₃ and two alkanes, which it binds too weakly or not at all. In rev-vdW-DF2, 7 differences between them of over 0.2 eV (0.61 on average) were 25% off, and 100% had the right sign. So rev-vdW-DF2 missed our pass mark (0.2 eV and 25%, with differences under 50% off and 85% right in sign). Trends between faces are barely tested. No measured case had a halogen, a precursor or a large ligand, or was on Mo or a compound.", "In all 26 whole reactions that were checked against tabulated enthalpies (of metal halides, carbonyls and RuO₄), all four methods put the way from the gaseous precursor to the film too far uphill, by a mean 1.6 to 1.9 eV a molecule (47% to 57% of the mean size). Their spread doesn't show this error, and how it's shared among the steps is unknown.", "A random 75 early fragments were searched again, about three times as hard and from another seed. In rev-vdW-DF2 that found a state over 0.1 eV lower (3% of a mean formation energy) in 6 of them, by at most 0.8 eV. The larger ones among them had had about 50 to 65 starts on PET-MAD, where later ones have 112."], "first_starts_that_became_something_else_on_PET-MAD": {"Al(CH3CH(CH2)CH3)* + (MeCp)*": 5}, "formation_energy_eV": {"reaction": "Al(solid) + 10 CH4(g) → Al(CH3CH(CH2)CH3)(MeCp)* + 12 H2(g)", "rev-vdW-DF2": 7.56, "r²SCAN+rVV10": 8.71, "optB88-vdW": 7.32, "RPBE": 10.43, "range": "3.11 eV, 37% of their mean size (1.39 eV without RPBE)", "signs": "agree"}, "in_rev-vdW-DF2": {"bonded": "Al to 2 Al and 1 Sc; C to 1 Sc (×2)", "bonds_to_the_slab_Å": {"Al1–Al(s)": [2.63, 2.7], "Al1–Sc(s)": [2.83], "C2–Sc(s)": [2.82], "C24–Sc(s)": [2.71]}, "own_bonds_Å": {"Al1–C2": 2.03, "C2–C5": 1.54, "C5–C7": 1.53, "C5–C11": 1.53, "C15–C19": 1.49, "Al1–C20": 2.08, "C19–C20": 1.47, "C20–C22": 1.47, "C22–C24": 1.38, "C19–C26": 1.38, "C24–C26": 1.45}, "bader_charge_e": -0.39, "bader_charges_e": {"Al1": 1.16, "C2": -0.71, "C5": 0.08, "C7": 0.02, "C11": 0.02, "C15": 0.03, "C19": -0.03, "C20": -0.54, "C22": -0.08, "C24": -0.17, "C26": -0.09}, "work_function_eV": {"clean": 4.43, "with_it": 4.07}, "d_band_centre_of_the_bonded_atoms_when_clean_eV": 1.96, "largest_move_of_a_slab_atom_Å": 0.23, "wavenumbers_cm-1": "40 46 50 58 67 78 90 105 127 136 151 156 199 219 246 266 287 319 334 379 404 411 576 586 607 616 645 724 767 797 811 819 871 895 910 919 940 954 978 984 1006 1016 1054 1070 1142 1160 1167 1176 1209 1289 1292 1305 1345 1349 1359 1363 1372 1415 1421 1425 1435 1437 1446 1451 1506 2741 2850 2871 2879 2902 2922 2955 2962 2985 2990 2996 2999 3004 3013 3104 3116", "poses_and_their_eV_above_it_on_the_structures_mesh": [["Al to 2 Al and 1 Sc; C to 1 Sc (×2)", 0.0], ["Al to 2 Al and 1 Sc; C to 1 Sc", 0.02], ["Al to 2 Al and 1 Sc; C to 1 Sc; H to 1 Sc", 0.08]], "structure_Å": "Al1 0.00 0.00 1.98; C2 -1.09 -1.53 2.75; H3 -1.84 -2.03 2.09; H4 -1.75 -1.02 3.48; C5 -0.28 -2.63 3.46; H6 0.27 -3.19 2.67; C7 -1.21 -3.63 4.17; H8 -1.93 -4.07 3.46; H9 -1.78 -3.12 4.96; H10 -0.64 -4.45 4.62; C11 0.76 -2.06 4.42; H12 1.33 -2.87 4.92; H13 1.50 -1.43 3.89; H14 0.29 -1.45 5.20; C15 2.95 1.34 3.68; H16 3.81 2.02 3.63; H17 3.15 0.50 2.98; H18 2.91 0.91 4.69; C19 1.69 2.05 3.33; C20 0.34 1.48 3.41; H21 0.08 0.86 4.28; C22 -0.58 2.56 3.04; H23 -1.67 2.50 3.08; C24 0.17 3.67 2.69; H25 -0.24 4.67 2.48; C26 1.57 3.35 2.87; H27 2.40 4.04 2.72; Sc(s) -1.13 -1.59 -0.07; Al(s) -0.68 1.26 -0.22; Al(s) 1.68 -0.70 -0.01; Sc(s) -0.03 4.04 0.01"}, "doubts": ["Some of these results are doubtful; see the notes after them."], "notes_on_the_results": {"doubts": ["In DFT 1 of its 4 starts didn't stay whole, and the lowest of those became Al(CH3CH(CH2)CH3)* + (MeCp)*, so this minimum may be a high and short-lived one, whose energy is no guide to how strongly the face binds it."]}, "run_times": ["a search for a fragment's poses with the learned potential PET-MAD (139 atoms): 1,750 s on 16 vCPUs (AMD EPYC).", "relaxations with a learned potential, and not DFT (139 atoms): 50 s on one shared H100.", "rev-vdW-DF2 relaxation of a slab, 5 runs (112 to 139 atoms): 53 to 1,471 s each on 16 vCPUs (AMD EPYC, Intel Xeon).", "rev-vdW-DF2 single point on a slab, with a search for lower electronic states, 4 runs (112 to 139 atoms): 30 to 324 s each on 16 vCPUs (AMD EPYC).", "r²SCAN+rVV10 single point on a slab, with a search for lower electronic states, 2 runs (112 to 139 atoms): 126 to 128 s each on 16 vCPUs (AMD EPYC).", "optB88-vdW single point on a slab, with a search for lower electronic states, 2 runs (112 to 139 atoms): 37 to 43 s each on 16 vCPUs (AMD EPYC).", "RPBE single point on a slab, with a search for lower electronic states, 2 runs (112 to 139 atoms): 31 to 107 s each on 16 vCPUs (AMD EPYC, Intel Xeon).", "rev-vdW-DF2 force constants of an adsorbate by finite differences in the DFT code, 5 runs (139 atoms): 1,121 to 1,454 s each on 16 vCPUs (Intel Xeon)."]}